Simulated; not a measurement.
{"formula": "MoRu3", "space_group": "P-6m2", "property": "dilute substitutional solute", "of": {"solute": "Sn"}, "method": {"name": "r²SCAN supercell, relaxed in a fixed cell and corrected for its strain", "program": "dft", "known_error": "In pure non-magnetic metals, plain r²SCAN missed 22 measured heats of solution by 0.13 eV on average and up to 0.5, 32 changes of volume by 0.6 Å³ and up to 3.8, with transition metals' the worst, and 18 bindings with a vacancy by 0.07 eV and up to 0.2, and all three heats at saturation were 0.3 to 0.7 eV too high; no compound was checked."}, "notes": ["One atom of Sn took the place of one of Ru or Mo in a supercell of 48 atoms that repeats every 9.5 Å, and the atoms were relaxed in the fixed cell. Each of three unlike sites was calculated.", "No site between the atoms was calculated. Each relaxation kept its starting symmetry, so a lower form with less would have been missed. Zero-point motion and the entropy of vibrations are left out.", "An element's sites are numbered in the order in which the structure lists them."], "caution": "The crystal's structure or ground state is in some doubt; see the notes after the results.", "values": {"replaces": "Ru", "site": ["Ru", "1b", 0, 0, 0.5], "heat_of_solution_from_its_element_eV": 0.17, "chemical_potential_of_the_replaced_atom_for_that_heat_from_its_element_eV": -0.04, "heat_of_solution_at_saturation_eV": 0.39, "change_of_volume_Å3_per_solute_atom": 5.9}, "structure": {"cell": {"a": 2.729, "c": 8.698}, "sites": [["Mo", "1a", 0, 0, 0], ["Ru", "1b", 0, 0, 0.5], ["Ru", "2h", "1/3", "2/3", 0.2559]], "relaxed_in": "r²SCAN", "starting_structure": "an ordered model of a disordered alloy, made by putting other elements into a structure from the Materials Project or the Crystallography Open Database and relaxing it with the learned potential PET-OMat"}, "ground_state": {"method": "r²SCAN", "program": "dft", "energy_above_hull_meV_per_atom": 108, "magnetic_order": "none"}, "notes_on_the_results": {"notes": ["Its heat of solution on Ru1 is 0.17 eV, counted from grey Sn (space group Fd-3m). That is for the growth of the host that favours the solute most, with a chemical potential, counted from the element at 0 K, of −0.04 eV for Ru, in equilibrium with elemental Mo. It would be 0.31 eV on Mo and 0.38 eV on Ru2, in the growth that favours each. At saturation the heat on Ru1 is 0.39 eV, with chemical potentials, counted from the elements at 0 K, of −0.22 eV for Sn and −0.04 eV for Ru, in equilibrium with elemental Mo and solid Ru₂Sn₃ from the Materials Project. The higher that is, the less dissolves. The host lies 88 meV per atom above its competing phases, which set the chemical potentials. Its own atoms' are on average that much higher, and one element's may be several times that, which would shift the heats. r²SCAN puts grey tin about 0.1 eV too low beside the metal, which raises a heat that is counted from it.", "Relaxing moves the nearest atoms: 12 Ru by 0.08 Å outwards on average. By the cell's stress and the host's bulk modulus, each atom of Sn would swell the crystal by 5.9 Å³, or 42% of a mean atom's volume. For the fixed cell's strain, 0.03 eV has been taken off its energy there. No moment was put on the solute.", "The remaining notes are on the crystal's structure and ground state.", "The crystal lies 108 meV per atom above another structure of this formula, one from the Materials Project in space group P6_3/mmc."]}, "run_times": {"this_property": ["Choice of a supercell: 4 s on 16 vCPUs (AMD EPYC).", "r²SCAN single point, 6 runs: from 11 s (4 atoms, 2,592 k-points) to 4.2 min (48 atoms, 6×6×6 k-mesh) on 4 vCPUs, summing to 8.2 min.", "r²SCAN single point (48 atoms, 25 k-points, spin-polarised): 33 s on 16 vCPUs (AMD EPYC).", "r²SCAN single point, 2 runs (48 atoms, 6×6×6 k-mesh): 5 s each on one H100 GPU.", "r²SCAN relaxation in a fixed cell, 4 runs (48 atoms, 25 k-points): from 25 s (5 steps) to 39 s (6 steps) on 16 vCPUs (AMD EPYC), summing to 2.1 min.", "r²SCAN relaxation in a fixed cell, 2 runs (48 atoms, 25 k-points, 4 steps): 59 to 63 s each on 4 vCPUs (AMD EPYC).", "Together these used 85 vCPU-minutes and 10 s of an H100.", "Its runs, timed or not, include those on the perfect crystal, but not any shared ones behind its elements' energies and its competing phases."]}}